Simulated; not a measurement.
{"formula": "CaMg2Pt", "space_group": "Pnma", "property": "surface energy and work function", "of": {"face": "(1 0 0)", "termination": "Ca, with Pt at 0.74 Å beneath it as cut"}, "method": {"name": "r²SCAN on a slab", "program": "dft", "known_error": "In our r²SCAN tests, work functions were 0.2 eV too low on average and up to 0.7 (37 faces of 16 crystals), and five elements' mean surface energies within 21% of measurement; compounds' are untested."}, "notes": ["The surface stress is rough: in our test on one face of a metal, it went from 0.8 to 1.9 N/m with the mesh and the thickness.", "The cut breaks 17.8 Ca–Mg (3.36 to 3.48 Å), 8.9 Ca–Pt (3.01 to 3.19 Å), 8.9 Mg–Pt (2.77 Å) and 4.4 Mg–Mg (3.01 Å) bonds per nm², for the two new faces together.", "The slab is bare and stoichiometric. A learned potential (PET-OMat) chose its cut and starting positions, from which r²SCAN relaxed it. A reconstruction may have been missed, and no other thickness was tried.", "The values leave out spin–orbit coupling."], "structure": {"cell": {"a": 7.917, "b": 7.94, "c": 5.665}, "sites": [["Ca", "4c", 0.0329, 0.25, 0.0964], ["Mg", "8d", 0.165, 0.0576, 0.6036], ["Pt", "4c", 0.3737, 0.25, 0.8871]], "relaxed_in": "r²SCAN", "starting_structure": "a calculated one from the Materials Cloud three-dimensional crystals database, as copied in the data set Massive Atomic Diversity", "slab": {"atoms": 32, "thickness_A": 15.8, "surface_cell": {"a": 5.66, "b": 7.94, "gamma": 90.0}}}, "values": {"surface_energy_J_per_m2": 1.11, "work_function_eV": 2.83, "tensile_surface_stress_averaged_over_directions_N_per_m": 0.2, "outer_atoms_move_out_from_slab_middle_A": {"Ca": -0.13}}, "ground_state": {"method": "r²SCAN", "program": "dft", "energy_above_hull_meV_per_atom": 0, "magnetic_order": "none"}, "notes_on_the_results": {"notes": ["Another cut of this face gives 1.03 J/m²."]}, "run_times": {"this_property": ["The learned potential PET-OMat, first guess at the structure, which DFT may not use (16 atoms): 10 s on 4 vCPUs (AMD EPYC).", "The learned potential PET-OMat, screening and relaxations of candidate slabs, 3 runs (at most 112 atoms): from 58 s (1 face) to 3.3 min (13 faces) on 16 vCPUs (AMD EPYC), summing to 5.3 min.", "r²SCAN relaxation in a fixed cell, 4 runs (cell with vacuum, 4 steps): from 48 s to 87 s (both of those: 32 atoms, 35 k-points) on 16 vCPUs (Intel Xeon), summing to 4.6 min.", "r²SCAN single point, 7 runs: from 13 s (16 atoms, 630 k-points) to 93 s (48 atoms, 42 k-points, cell with vacuum) on 16 vCPUs, summing to 6.8 min.", "Together these used 4.5 vCPU-hours.", "These runs were for 4 cuts of its faces together."]}}